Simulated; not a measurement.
{"formula": "LaIrPtSn2", "space_group": "P4/nmm", "property": "band gap", "method": {"name": "HSE06, without phonons or spin–orbit coupling", "program": "dft", "known_error": "In our tests HSE06 closed several narrow gaps, of up to 0.3 eV, and an optical one of 0.75 eV. A zero can also be false where the real crystal has a lower symmetry."}, "caution": "The crystal's structure or ground state is in some doubt; see the notes after the results.", "structure": {"origin_choice": 2, "cell": {"a": 4.617, "c": 10.533}, "sites": [["La", "2c", 0.25, 0.25, 0.2504], ["Ir", "2c", 0.25, 0.25, 0.6273], ["Pt", "2a", 0.75, 0.25, 0], ["Sn", "2b", 0.75, 0.25, 0.5], ["Sn", "2c", 0.25, 0.25, 0.8714]], "relaxed_in": "r²SCAN", "starting_structure": "a calculated one from the Open Quantum Materials Database"}, "values": {"band_gap_eV": 0.0, "band_gap_with_spin_orbit_eV": null}, "ground_state": {"method": "r²SCAN", "program": "dft", "energy_above_hull_meV_per_atom": 23, "band_gap_eV": 0.0, "band_gap_with_spin_orbit_eV": 0.0, "magnetic_order": "none"}, "notes_on_the_results": {"notes": ["HSE06 with spin–orbit coupling wasn't run, since so plain a metal would have no gap with it either.", "The remaining notes are on the crystal's structure and ground state.", "The crystal lies 23 meV per atom above another structure of this formula, one from our own calculations in space group P4/nmm too but with its atoms arranged differently."]}, "run_times": {"this_property": ["HSE06 single point with band energies (10 atoms, 64 k-points, bands at 6 k-points): 27 s on 16 vCPUs (AMD EPYC)."]}}